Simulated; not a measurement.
{"formula": "Hf5Sn3O", "space_group": "P6_3/mcm", "property": "relaxed structure and formation energy", "method": {"name": "r²SCAN", "program": "dft", "known_error": "On alloys and other crystals with few anions or none in our tests, it missed measured formation enthalpies by 0.05 eV per atom and volumes by 1.5% on average. Its competing phases and elements may have used any of our builds. Put on one zero, their energies agreed within 0.13 meV per atom in nine of ten, but about one magnetic run in fifty ended in another state."}, "notes": ["A learned potential took the relaxation's first steps, and DFT finished it. No distortion of lower symmetry was looked for, except any that an order of spins or orbitals brings, so the crystal may be unstable against one.", "The values with spin–orbit coupling rest on a further run, with no atom moved. All the others leave it out.", "The hull is built from a list of measured and predicted phases of these elements, in the same method. Most of those were relaxed by a learned potential and then loosely by DFT, which in a few left the potential's cell as it was.", "In our tests the cohesive energies of 22 transition metals missed by 0.4 eV per atom on average, and a compound carries its elements' errors in proportion.", "The states at the Fermi level are averaged over about 0.1 eV.", "A label such as Hf1 counts that element's sites, in the structure's order.", "The formation energy is relative to hcp Hf, grey Sn and O₂ molecules.", "Our list of phases has no other structure of this formula, so none was compared."], "values": {"formation_energy_eV_per_atom": -0.931, "energy_above_hull_meV_per_atom": 65, "cohesive_energy_eV_per_atom": 5.87, "band_gap_eV": 0.0, "states_at_fermi_level_per_eV_per_atom": 0.47, "unenhanced_sommerfeld_coefficient_mJ_per_K2_per_mol_of_atoms": 1.12, "density_g_per_cm3": 12.26, "volume_Å3_per_atom": 19.03, "magnetic_order": "none", "formation_energy_with_spin_orbit_eV_per_atom": -0.933, "band_gap_with_spin_orbit_eV": 0.0, "states_at_fermi_level_with_spin_orbit_per_eV_per_atom": 0.48, "dimensions_of_bonding": 3, "is_polar": false, "nearest_neighbours_Å": {"Hf–O": 2.41, "Hf–Hf": 2.84, "Hf–Sn": 2.91}, "neighbours": {"Hf1": "8 Hf (2 at 2.84 and 6 at 3.57 Å) and 6 Sn at 2.92 Å", "Hf2": "2 O at 2.41 Å (72° apart), 5 Sn (2 at 2.91, 1 at 3.05 and 2 at 3.16 Å) and 10 Hf (2 at 3.38, 4 at 3.44 and 4 at 3.57 Å)", "Sn": "9 Hf at 2.91 to 3.16 Å and 2 Sn at 3.29 Å", "O": "6 Hf at 2.41 Å [OHf₆ octahedron]"}, "lowest_mixture_of_other_formulas": [{"formula": "Hf5Sn3", "space_group": "P6_3/mcm", "share_of_atoms": 0.533, "formation_energy_eV_per_atom": -0.433, "structure_is_from": "the Materials Project"}, {"formula": "Hf5Sn4", "space_group": "P6_3/mcm", "share_of_atoms": 0.3, "formation_energy_eV_per_atom": -0.436, "structure_is_from": "the Materials Project"}, {"formula": "HfO2", "space_group": "P2_1/c", "share_of_atoms": 0.167, "formation_energy_eV_per_atom": -3.802, "structure_is_from": "the Materials Project"}], "energy_above_that_mixture_meV_per_atom": 65}, "structure": {"cell": {"a": 8.35, "c": 5.673}, "sites": [["Hf", "4d", "1/3", "2/3", 0], ["Hf", "6g", 0.234, 0, 0.25], ["Sn", "6g", 0.5995, 0, 0.25], ["O", "2b", 0, 0, 0]], "relaxed_in": "r²SCAN", "before_relaxation": {"source": "a guess, made by putting other elements into a known structure and scaling its cell", "space_group": "P6_3/mcm", "cell": {"a": 8.268, "c": 5.641}, "sites": [["Hf", "4d", "1/3", "2/3", 0], ["Hf", "6g", 0.23, 0, 0.25], ["Sn", "6g", 0.5974, 0, 0.25], ["O", "2b", 0, 0, 0]]}}, "notes_on_the_results": {"notes": ["The relaxed crystal is itself among the listed phases, one built by analogy.", "No lower state came from starting with parallel spins."]}, "run_times": {"relaxation_and_ground_state": ["The learned potential PET-MAD, first guess at the structure, which DFT may not use (18 atoms): 16 s on 4 vCPUs (AMD EPYC).", "r²SCAN single point, 3 runs (18 atoms): from 19 s (150 k-points, light settings) to 35 s (324 k-points) on 4 vCPUs (AMD EPYC), summing to 80 s.", "r²SCAN single point, 2 runs (18 atoms, 150 k-points, spin-polarised, light settings): 13 to 14 s each on 16 vCPUs (AMD EPYC).", "r²SCAN relaxation (18 atoms, 175 k-points, 5 steps): 10 s on 16 vCPUs (AMD EPYC).", "r²SCAN single point with band energies (18 atoms, 175 k-points, bands at 78 k-points): 17 s on 16 vCPUs (AMD EPYC).", "r²SCAN single point with density of states (18 atoms, 80 k-points, 640-point k-mesh for the density of states): 18 s on 16 vCPUs (AMD EPYC).", "r²SCAN+SOC single point with density of states (18 atoms, 80 k-points, 640-point k-mesh for the density of states): 66 s on 16 vCPUs (AMD EPYC).", "Together these used 43 vCPU-minutes."]}}